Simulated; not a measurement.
{"formula": "Ba2CuAu6Ge", "space_group": "R-3m", "property": "optical response and colour of a metal", "method": {"name": "r²SCAN", "program": "dft", "known_error": "In our tests on 21 metals, its reflectance near 633 nm missed the measured one by 4 percentage points in the median, but by 19 to 28 in copper, TiN and AuAl₂, and in an earlier test by 38 in VN."}, "notes": ["The spectrum is that of independent particles, without local fields or spin–orbit coupling. The free electrons' damping isn't calculated, but taken as 0.1 eV. The transitions between bands are smeared by 0.1 eV, and their lifetimes, which would smooth peaks and dips, are left out.", "A reflectance is a flat surface's at normal incidence, and the colour is that of its mirror reflection in daylight. They and ε are means over polarisations. The film is free-standing and has that mean ε, and the sunlight is AM1.5G. The sphere is far smaller than the wavelength, and a value for a range is a mean over photon energy. The dip is the lowest clear local minimum from 390 to 750 nm, and its place is only rough.", "r²SCAN puts the filled d bands of Au too high, so any transitions from them begin too low, in a true metal by some tenths of an eV.", "The lowest plasmon is taken as the first energy at which ε₁ rises through zero with an ε₂ under 2, or under 5 if that zero is sharp. The strongest peak of energy loss can lie far higher. Over 8 eV ε₁ often grazes zero, so the plasmon can be many eV wide, and another zero could have counted. Its energy hasn't been tested against measurement."], "structure": {"cell": {"a": 6.842, "c": 17.838}, "sites": [["Ba", "6c", 0, 0, 0.2815], ["Cu", "3a", 0, 0, 0], ["Au", "18h", 0.1402, 0.8598, 0.1068], ["Ge", "3b", 0, 0, 0.5]], "relaxed_in": "r²SCAN", "starting_structure": "a calculated one from the Alexandria database"}, "values": {"unscreened_plasma_energy_of_free_electrons_eV": 4.16, "least_unscreened_plasma_energy_over_polarisations_eV": 3.28, "polarisation_of_plasmon_and_onset": "across c", "lowest_plasmon_eV": 9.54, "interband_onset_eV": null, "reflectance_percent": {"450 nm": 50, "550 nm": 47, "633 nm": 51, "650 nm": 53}, "permittivity_at_633_nm": {"ε1": -3.0, "ε2": 12}, "dip_in_reflectance": {"wavelength_nm": 570, "reflectance_percent": 46}, "interband_ε2": {"0.5 eV": 44, "0.75 eV": 30, "1 eV": 24, "1.25 eV": 19, "1.5 eV": 17, "2 eV": 11, "3 eV": 7.6, "5 eV": 5.0}, "plasmonic_quality_−ε1/ε2_at_633_nm": 0.26, "colour_CIELAB": {"L*": 75, "a*": 0, "b*": -2, "C*": 2}, "sunlight_absorbed_by_an_opaque_piece_percent": 42, "daylight_through_a_10_nm_film_percent": 34, "width_of_hyperbolic_range_eV": 0.0, "absorption_of_a_small_sphere_in_water_um2_per_um3": {"400 to 700 nm": 24, "700 to 1350 nm": 7.5}, "mean_interband_ε2_from_800_to_2500_nm": 25}, "ground_state": {"method": "r²SCAN", "program": "dft", "energy_above_hull_meV_per_atom": 66, "magnetic_order": "none"}, "notes_on_the_results": {"notes": ["The free electrons' plasma energy is 4.16 eV (4.5 across c and 3.3 along c). The plasmon is given for light polarised across c, where the crystal conducts best. With the transitions between bands, the lowest plasmon lies at 9.54 eV, where that polarisation's ε₁ rises through zero and ε₂, with the free electrons' part, is 1.7.", "For light polarised across c, the ε₂ of the transitions between bands is already over 1 at 0.3 eV, the lowest energy that is looked at, so no onset is given. A clear window, in which it stays under 1 just above the plasmon, is looked for only where the plasmon lies under 5 eV.", "At 633 nm, depending on the polarisation, it reflects 54% across c and 44% along c, a contrast of 10 points.", "The absorption of a small sphere of it in water has no strong, clear peak between 0.5 and 5 eV, but rises to 74 μm² per μm³ by 5 eV. The sphere's plasmon needs ε₁ near −3.5 and a small ε₂.", "From 4.12 eV to 7.30 eV, ε₁ is negative for one polarisation and positive for another, and that is the widest of several such stretches. But to count as hyperbolic it has to be larger in size than ε₂ in both, and no such range is 0.05 eV wide. Within that stretch it comes nearest at 5.43 eV, where ε is −0.88 + 4.4i across c and 1.0 + 5.1i along c.", "The remaining notes are on the crystal's structure and ground state.", "The crystal's relaxation began in space group C2/m with 10 atoms in the primitive cell, and ended within 0.03 Å of the higher symmetry of space group R-3m."]}, "run_times": {"this_property": ["r²SCAN single point with independent-particle optics (10 atoms, 280 k-points, 140-point k-mesh for the optics, 163 bands, k·p interpolation between the k-points): 69 s on 16 vCPUs (Intel Xeon)."]}}